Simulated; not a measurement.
{"formula": "La2IrSi", "space_group": "P2_1/m", "property": "plasma frequency and Fermi velocity", "method": {"name": "r²SCAN", "program": "The DFT code and BoltzTraP2 26.3.1", "known_error": "In our tests on 28 metals, its plasma frequencies missed the measured ones by 13% in the median and were mostly too high, most of all in the magnets Fe and FeSn, at 1.7 and 2.6 times the measured."}, "notes": ["BoltzTraP2 interpolated the bands from 768 irreducible k-points. The sums over the Fermi surface are at 300 K, without spin–orbit coupling. The plasma frequency is Drude's, unscreened. All electrons are taken to have one mean free path λ, which isn't calculated. Correlations that make electrons heavier are left out."], "values": {"plasma_frequency_eV": 2.62, "rms_fermi_velocity_1e5_m_per_s": 2.95, "resistivity_times_mean_free_path_1e-16_ohm_m2": 22.6, "lowest_plasma_frequency_eV": 1.98, "highest_plasma_frequency_eV": 3.35, "resistivity_times_mean_free_path_along_best_axis_1e-16_ohm_m2": 14.8, "resistivity_times_mean_free_path_along_worst_axis_1e-16_ohm_m2": 34.3}, "structure": {"cell": {"a": 5.577, "b": 4.424, "c": 8.366, "beta": 99.87}, "sites": [["La", "2e", 0.2152, 0.25, 0.433], ["La", "2e", 0.7283, 0.25, 0.9171], ["Ir", "2e", 0.1669, 0.25, 0.7815], ["Si", "2e", 0.6805, 0.25, 0.2735]], "relaxed_in": "r²SCAN", "starting_structure": "a calculated one from the Alexandria database"}, "ground_state": {"method": "r²SCAN", "program": "dft", "energy_above_hull_meV_per_atom": 61, "magnetic_order": "none"}, "notes_on_the_results": {"notes": ["The plasma frequency is 3.35 eV along b, 2.32 at 4° from the normal to the bc plane and 1.98 at 4° from c, with a root mean square of 2.62. On their own k-mesh, these sums have 0.76 states per eV and atom at the Fermi level.", "The resistivity times λ is 14.8 × 10⁻¹⁶ Ω m² along b, 27.5 at 4° from the normal to the bc plane and 34.3 at 4° from c, with a harmonic mean of 22.6."]}, "run_times": {"this_property": ["r²SCAN single point with band energies, 5 runs (8 atoms, 240 k-points): from 10 s (bands at 116 k-points) to 24 s (bands at 768 k-points) on 16 vCPUs (AMD EPYC), summing to 79 s.", "BoltzTraP2, band interpolation and Boltzmann transport, 3 runs (8 atoms, 6 bands): from 3 s (116 irreducible k-points) to 4 s (768 irreducible k-points) on 4 vCPUs (AMD EPYC), summing to 11 s.", "Together these used 22 vCPU-minutes."]}}